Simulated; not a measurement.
{"series": "Ta(CH3)3Cl2* + H* → Ta(CH3)2Cl2* + CH4* on TaSi₂(10-12)", "what_changes": "the layer that covers the face", "about": "These values are gathered from the members' own records, and the series may have further members that aren't given here. A pair of members is compared in the methods that have both. The methods disagree on it if two put it in opposite orders, each by more than any stated margin, and it's otherwise too close to tell if one is within that margin. Signs are counted likewise. A percentage is null where the mean size is within the margin. Agreement between methods doesn't show that they're right.", "quantities": [{"quantity": "the top above the reactants, in eV", "methods_and_checks": ["Plane-wave PAW DFT. rev-vdW-DF2 made the structures and vibrations, from starts that learned potentials proposed, and r²SCAN+rVV10, optB88-vdW and RPBE are single points on those structures. optB88-vdW is close kin to rev-vdW-DF2, so their agreement shows little. RPBE has no dispersion, so it binds large fragments too weakly, to the slab and to each other. A star marks what is adsorbed. Energies are electronic, with no zero-point energy unless they say so. PET-MAD ran with D3 dispersion. A covered cell keeps its whole layer, and no barrier to getting through that is counted. Against 15 barriers of small molecules on Ru, Rh, Ir and NiAl, derived from measurements (three are those of functionals that match molecular beams, one of them RPBE), the mean absolute error was 0.41 eV (46% of the mean size) in rev-vdW-DF2, 0.50 (55%) in r²SCAN+rVV10, 0.35 (39%) in optB88-vdW and 0.16 (18%) in RPBE. On average rev-vdW-DF2 put the 7 from the gas 0.56 eV (77%) too low, the 5 splittings on the surface 0.29 eV (31%) too low and the 3 recombinations 0.28 eV (22%) too high. In rev-vdW-DF2, 29 differences between them of over 0.2 eV (0.87 on average) were 58% off, and 86% had the right sign. So rev-vdW-DF2 missed our pass mark (0.2 eV and 25%, with differences under 50% off and 85% right in sign). RPBE met it. Trends between faces are barely tested. No measured case had a halogen, a precursor or a large ligand, or was on Mo or a silicide. That check is of clean faces. Among spectators only two values were checked, water's binding among O on Ru and CO's barrier to burning among O on Rh (with 0.44 of a layer, against the measured 0.5), and the mean absolute error was 0.18 eV (20% of the mean size) in rev-vdW-DF2, 0.33 (37%) in r²SCAN+rVV10, 0.18 (21%) in optB88-vdW and 0.27 (30%) in RPBE. These are too few for a pass."], "members": [{"member": "none", "rev-vdW-DF2": 0.83, "r²SCAN+rVV10": 0.98, "optB88-vdW": 0.77, "RPBE": 0.67}, {"member": "H*, 21 in the cell, or 13.8 a nm²", "note": "Its own record lists doubts. ", "rev-vdW-DF2": 1.28, "r²SCAN+rVV10": 1.24, "optB88-vdW": 1.42, "RPBE": 1.76}], "agreement": {"margin": 0.05, "all methods but RPBE": {"on_each_member's_sign": {"agree": 2, "disagree": 0}, "on_each_pair's_order": {"agree": 1, "disagree": 0}}, "all methods": {"on_each_member's_sign": {"agree": 2, "disagree": 0}, "on_each_pair's_order": {"agree": 1, "disagree": 0}}, "r²SCAN+rVV10 against rev-vdW-DF2": {"on_each_member's_sign": {"agree": 2, "disagree": 0}, "on_each_pair's_order": {"agree": 1, "disagree": 0}, "mean_difference": 0.055, "mean_absolute_difference_as_percent_of_the_mean_size": 9.0, "mean_absolute_difference_in_changes_between_members_as_percent_of_their_mean_size": 42.2}, "optB88-vdW against rev-vdW-DF2": {"on_each_member's_sign": {"agree": 2, "disagree": 0}, "on_each_pair's_order": {"agree": 1, "disagree": 0}, "mean_difference": 0.04, "mean_absolute_difference_as_percent_of_the_mean_size": 9.5, "mean_absolute_difference_in_changes_between_members_as_percent_of_their_mean_size": 44.4}, "RPBE against rev-vdW-DF2": {"on_each_member's_sign": {"agree": 2, "disagree": 0}, "on_each_pair's_order": {"agree": 1, "disagree": 0}, "mean_difference": 0.16, "mean_absolute_difference_as_percent_of_the_mean_size": 30.3, "mean_absolute_difference_in_changes_between_members_as_percent_of_their_mean_size": 142.2}}}]}